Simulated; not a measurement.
{"film": "borosilicate glass with four B to 15 Si", "guest": "Be", "method": "Plane-wave PAW DFT in our DFT code, at Γ, in fixed periodic cells with one added atom of the guest. Many starts were proposed by a learned potential, and r²SCAN found every structure here, with a cutoff of 330 eV, coarse grids and a held total spin. Energies are single points at those structures, with a free spin and the program's search for lower electronic states, in r²SCAN, r²SCAN+rVV10 and PBEsol at 570 eV, and in HSE06 and DD-PBE0 at 510 eV. (The cutoffs are smooth, and the program's warnings quote their upper ends, 10% higher.) Another method may prefer another site, spin or path than r²SCAN's. DD-PBE0 is PBE0 with 1/ε∞ of exact exchange, here 0.47. A full shell with a wide gap was tested for a magnetic state only in r²SCAN. There is no spin–orbit coupling, and no thermal or zero-point term. A cell's highest filled and lowest empty Kohn–Sham levels are given where they lie at the guest, shifted for its images, which can put them outside the gap.", "cells": "The film is modelled by 5 periodic cells, with no surface, which were chosen from 12 for a low energy and a wide gap. Each was built from chosen groups, with no dangling bond, by Wooten, Winer and Weaire's bond switching on our own rough springs, at a chosen 2.12 g/cm³, so its chemistry is assumed, and a deposited film has more defects. The learned potential PET-MAD-S 1.6 then relaxed each, with or without a brief anneal, and kept whichever of 40 or more local disturbances lowered it, and r²SCAN+rVV10 relaxed it to zero stress. This record uses 2 of them.", "check_against_measurements": "We found no measured energy of solution or charge level to check these against. Ten ions' bonds in silica, two silicate glasses and As₂Se₃ were a mean of 3.7% from those in X-ray absorption, and mostly too long, which missed our mark of 3%. The measured ions have compensating charges nearby, which these lack, and six are in a glass of another composition.", "known_errors": "Cells scatter by a median 0.14 eV, and in 10 trials another seed's first search moved the stablest energy by a mean of 0.15 eV (each about 6% of a typical one), and at worst by 0.65 eV. In cells four times as large, 9 energies at charge +1 moved by a mean of 0.02 eV (about 1%), 16 at +2 by 0.10 eV (2%), and 10 at higher charges by 0.25 eV (5%), and at worst by 0.53 eV. About a tenth of charged sites have a potential that is centred away from the guest, and can be further off. VASP's r²SCAN, at the same structures, differed from 21 energies of solution by a mean of 0.04 eV (1.5%). A search twice as hard found a site over 0.1 eV lower for 16 of 81 charges, and ended that much higher for 3. Real films have rarer and deeper sites, and other defects, than a few small cells do, and their density may differ.", "film_alone": {"atoms_in_a_cell": {"Si": 30, "B": 8, "O": 72}, "density_g_per_cm3": 2.11, "r²SCAN_permittivity_at_Γ_as_a_median_of_three_cells": {"static": 3.62, "optical": 2.11}, "gap_at_Γ_eV": {"r²SCAN": 6.36, "r²SCAN+rVV10": 6.22, "PBEsol": 5.68, "HSE06": 7.48, "DD-PBE0": 10.54}}, "definitions": "An energy of solution is that of moving one atom from its own crystal (hcp Be, relaxed in each semilocal method on a dense mesh), or from the vacuum, to the lowest site found in a cell. Any electrons go to or from the middle of that method's gap. A real contact sets another Fermi level, and each eV higher adds the charge × 1 eV, so a negative energy needn't mean that the metal dissolves. A charge is the whole cell's, and needn't be the guest's oxidation state. Its images are corrected by Kumagai and Oba's scheme. Charges from 0 to +2 were tried. A learned potential relaxed over 100 starts in a cell, in its voids and its bonds, and at each charge r²SCAN relaxed the lowest few and some others. The guest replaces no atom, so a slow reaction with the film could end lower. A charge has values only if r²SCAN leaves no loose electron, hole or spin in the film in at least half of the cells, though the film's own bonds may take up or give a pair of electrons. A level under 0 or over the gap lies in a band. Two of the film's atoms count as bonded up to 0.33 Å over their covalent radii's sum, unless both are Si, Ge, B or P and they share two or more N, O or C neighbours. A bond is listed as broken or made only if their distance also changes by over 0.5 Å, and a metal's contacts with metals, Si or Ge aren't listed.", "stablest_charge_at_mid-gap": {"r²SCAN": "0", "r²SCAN+rVV10": "0", "PBEsol": "0", "HSE06": "0", "DD-PBE0": "+2"}, "its_mean_energy_of_solution_eV": {"from_its_crystal": {"r²SCAN": 0.82, "r²SCAN+rVV10": 0.77, "PBEsol": 0.89}, "from_the_free_atom": {"r²SCAN": -2.98, "r²SCAN+rVV10": -3.11, "PBEsol": -3.09, "HSE06": -2.8, "DD-PBE0": -3.45}}, "mean_charge_levels_over_the_valence_edge_eV": {"r²SCAN": {"+2/0": 2.81}, "r²SCAN+rVV10": {"+2/0": 2.8}, "PBEsol": {"+2/0": 2.54}, "HSE06": {"+2/0": 3.7}, "DD-PBE0": {"+2/0": 5.64}}, "methods_agree_on": {"the_stablest_charge": false, "the_sign_from_its_crystal": true, "the_sign_from_the_free_atom": true}, "by_charge": {"0": {"mean_from_its_crystal_eV": {"r²SCAN": 0.82, "r²SCAN+rVV10": 0.77, "PBEsol": 0.89}, "mean_from_the_free_atom_eV": {"r²SCAN": -2.98, "r²SCAN+rVV10": -3.11, "PBEsol": -3.09, "HSE06": -2.8, "DD-PBE0": -2.7}, "r²SCAN_lowest_sites": {"cell 1": {"from_its_crystal_eV": 0.89, "film's_bonds_changed": {"broken": {"Si–O": 1}}, "neighbours_Å": "O 1.45, O 1.56, O 1.57", "guest's_Bader_charge_e": 1.76, "cell's_moment_μB": 0, "highest_filled_level": {"over_the_film's_valence_edge_eV": 2.13, "share_on_the_guest": 0.01}, "atoms_within_3.6_Å_of_the_guest_xyz": "O -0.18 -1.43 0.10; O 0.77 1.11 0.79; O -0.82 1.01 -0.88; Si -0.15 2.52 0.01; B -1.26 0.83 -2.17; B 1.67 1.30 1.80; Si -0.59 -2.61 -0.87; O 1.63 0.50 -2.27; O -1.34 2.51 1.20; O -0.34 -2.18 -2.44; O 2.71 0.44 1.96; O -0.45 1.02 -3.25; O 3.49 -0.19 -0.52; O -2.55 0.52 -2.39; B 0.91 0.95 -3.34"}, "cell 2": {"from_its_crystal_eV": 0.75, "film's_bonds_changed": {"broken": {"Si–O": 1, "B–O": 2}, "made": {"Si–B": 1, "B–O": 1}}, "neighbours_Å": "O 1.46, O 1.47, O 1.69", "guest's_Bader_charge_e": 1.76, "cell's_moment_μB": 0, "atoms_within_3.6_Å_of_the_guest_xyz": "O 0.01 0.57 -1.35; O -0.59 0.36 1.30; O 0.97 -1.37 0.14; B 1.75 -1.42 1.34; Si -1.79 0.17 2.31; Si -0.24 1.79 -2.31; Si 1.25 -2.45 -1.12; O -0.09 -2.59 -1.96; O 1.20 -2.13 2.31; O -2.58 -1.22 2.03"}}}, "+1": {"mean_from_its_crystal_eV": {"r²SCAN": 1.75, "r²SCAN+rVV10": 1.63, "PBEsol": 1.8}, "mean_from_the_free_atom_eV": {"r²SCAN": -2.05, "r²SCAN+rVV10": -2.26, "PBEsol": -2.18, "HSE06": -2.09, "DD-PBE0": -2.4}, "r²SCAN_lowest_sites": {"cell 1": {"from_its_crystal_eV": 1.73, "charge_correction_in_that_eV": 0.44, "film's_bonds_changed": {"broken": {"Si–O": 1}}, "neighbours_Å": "O 1.48, O 1.70, O 1.72, O 1.76", "guest's_Bader_charge_e": 1.77, "cell's_moment_μB": 1.0, "highest_filled_level": {"over_the_film's_valence_edge_eV": 1.1, "share_on_the_guest": 0.01}, "lowest_empty_level": {"over_the_film's_valence_edge_eV": 3.82, "share_on_the_guest": 0.01}, "atoms_within_3.6_Å_of_the_guest_xyz": "O 0.07 0.67 -1.32; O 0.85 0.78 1.25; O -1.63 -0.12 0.54; O 0.51 -1.69 0.08; B 0.52 2.16 1.44; Si 0.75 0.26 -2.69; Si -2.76 -0.31 -0.77; Si -1.86 -0.59 2.13; Si 0.47 -2.33 1.65; Si 0.93 -2.42 -1.41; Si 2.09 0.05 2.15; O 1.27 -1.29 -2.48; O -0.96 -1.92 2.27; O -2.15 -1.40 -1.80; O 0.82 3.01 0.46; O 1.62 -1.47 2.38; O -1.32 0.58 3.07; O -2.88 1.16 -1.41"}, "cell 2": {"from_its_crystal_eV": 1.76, "charge_correction_in_that_eV": 0.45, "film's_bonds_changed": {"broken": {"Si–O": 1}}, "neighbours_Å": "O 1.47, O 1.64, O 1.66, O 1.80", "guest's_Bader_charge_e": 1.76, "cell's_moment_μB": 1.0, "guest's_Hirshfeld_moment_μB": 0.01, "highest_filled_level": {"over_the_film's_valence_edge_eV": 0.17, "share_on_the_guest": 0.01}, "lowest_empty_level": {"over_the_film's_valence_edge_eV": 2.95, "share_on_the_guest": 0.01}, "atoms_within_3.6_Å_of_the_guest_xyz": "O 1.17 0.89 0.00; O -0.14 -1.05 -1.25; O -1.46 0.53 0.60; O 0.09 -1.02 1.48; Si -1.06 -0.02 2.18; B 1.39 -1.56 1.48; Si 1.30 -1.97 -1.25; B -2.66 0.47 -0.14; O 1.84 -1.97 0.27; Si -1.49 -0.89 -2.27; Si 1.66 2.36 0.37; O -2.59 -0.16 -1.34; O -0.34 1.15 2.99; O 0.57 3.06 1.35; O 2.31 -1.27 -2.23"}}}, "+2": {"mean_from_its_crystal_eV": {"r²SCAN": 1.57, "r²SCAN+rVV10": 1.4, "PBEsol": 1.49}, "mean_from_the_free_atom_eV": {"r²SCAN": -2.23, "r²SCAN+rVV10": -2.48, "PBEsol": -2.49, "HSE06": -2.71, "DD-PBE0": -3.45}, "r²SCAN_lowest_sites": {"cell 1": {"from_its_crystal_eV": 1.44, "charge_correction_in_that_eV": 1.78, "film's_bonds_changed": "none", "neighbours_Å": "O 1.60, O 1.64, O 1.66, O 1.71", "guest's_Bader_charge_e": 1.77, "cell's_moment_μB": 0, "atoms_within_3.6_Å_of_the_guest_xyz": "O 0.81 0.88 1.07; O -0.40 0.54 -1.50; O 0.48 -1.59 0.00; O -1.67 -0.01 0.38; Si -2.03 0.11 -1.25; B 0.42 2.26 1.27; Si 0.38 -2.27 1.58; Si -1.99 -0.52 1.97; Si 2.02 0.14 2.04; Si 0.89 -2.32 -1.50; Si 0.60 0.32 -2.86; O -1.09 -1.85 2.09; O 1.24 -1.12 -2.51; O 1.48 -1.35 2.32; O 0.67 3.09 0.27; O -2.32 -1.30 -1.92; O -1.40 0.65 2.90; O 3.30 0.22 1.11; O -0.23 2.63 2.40"}, "cell 2": {"from_its_crystal_eV": 1.7, "charge_correction_in_that_eV": 1.73, "film's_bonds_changed": "none", "neighbours_Å": "O 1.64, O 1.67, O 1.74, O 1.80", "guest's_Bader_charge_e": 1.78, "cell's_moment_μB": 0, "atoms_within_3.6_Å_of_the_guest_xyz": "O -0.71 1.48 0.02; O 1.20 0.11 1.16; O -1.44 -0.97 0.06; O 1.08 -1.23 -0.75; Si 1.93 -1.34 0.68; B -1.16 1.74 1.40; B -1.62 1.88 -1.02; O -1.71 0.67 2.02; B -1.80 -1.72 -1.13; Si -2.30 -0.75 1.51; B 2.01 0.97 2.02; O -1.27 1.58 -2.27; Si 0.64 -2.43 -1.87; O -0.92 -2.66 -1.51; O 1.38 -2.50 1.58; O 2.28 2.20 1.62"}}}}, "doubts": ["Some of these results are doubtful; see the notes after them."], "notes_on_the_results": {"doubts": ["No lower charge than the stablest was tried."]}, "run_times": ["the guest's starting places, by geometry alone, 2 runs: 10 to 11 s each on 4 vCPUs (AMD EPYC 9755).", "relaxations with a learned potential, and not DFT, 12 runs (111 atoms): 7 to 27 s each on one shared H100.", "relaxations at each charge, in r²SCAN at the searches' cutoff, in our DFT code, 2 runs (111 atoms): 82 to 95 s each on one H100.", "single points in r²SCAN, then r²SCAN+rVV10, then PBEsol, with the search for lower states, in our DFT code, 8 runs (110 to 111 atoms): 58 to 237 s each on 8 vCPUs (AMD EPYC, AMD EPYC 9755).", "single points in HSE06, then DD-PBE0, with the search for lower states, in our DFT code, 2 runs (110 atoms): 16 to 19 s each on one H200.", "single points in HSE06, then DD-PBE0, with the search for lower states, in our DFT code, 6 runs (111 atoms): 14 to 26 s each on one H100.", "relaxations of the film with the guest taken out, in r²SCAN at the searches' cutoff, in our DFT code, 2 runs (110 atoms): 497 to 517 s each on 4 vCPUs (AMD EPYC 9755).", "relaxations at each charge, in r²SCAN at the searches' cutoff, in our DFT code (111 atoms): 427 s on 4 vCPUs (AMD EPYC 9755).", "single points in r²SCAN, with the search for lower states, in our DFT code (110 atoms): 216 s on 8 vCPUs (AMD EPYC 9755).", "the free atom in r²SCAN, in our DFT code (1 atoms): 161 s on 8 vCPUs (AMD EPYC).", "the free atom in r²SCAN+rVV10, in our DFT code (1 atoms): 165 s on 8 vCPUs (AMD EPYC).", "the free atom in PBEsol, in our DFT code (1 atoms): 28 s on 8 vCPUs (AMD EPYC).", "the free atom in HSE06, in our DFT code (1 atoms): 61 s on 8 vCPUs (AMD EPYC).", "the free atom in DD-PBE0, in our DFT code (1 atoms): 83 s on 8 vCPUs (AMD EPYC).", "the guest's own crystal, relaxed in r²SCAN, in our DFT code (2 atoms): 19 s on 8 vCPUs (AMD EPYC).", "the guest's own crystal, relaxed in r²SCAN+rVV10, in our DFT code (2 atoms): 23 s on 8 vCPUs (AMD EPYC).", "the guest's own crystal, relaxed in PBEsol, in our DFT code (2 atoms): 16 s on 8 vCPUs (AMD EPYC)."]}